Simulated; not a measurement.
{"formula": "Y3NiRh2", "space_group": "P-3m1", "property": "orbital make-up of the electronic states", "method": {"name": "r²SCAN, with Löwdin's projections of the states", "program": "our DFT code", "known_error": "In our tests on 61 crystals, our DFT code and VASP agreed within 0.05 eV on a centre and 1 point on a share nine times in ten, but another choice of orbitals often changes a share by 10 to 60% of itself, and typically moves a centre by 0.1 eV, or by 0.3 for an early metal's d and 0.7 for a metal's p."}, "notes": ["Our DFT code projects the states on free atoms' orbitals, made orthogonal by Löwdin's method, and our own script averages over energy, so counts and shares are approximate.", "A shell's centre is the mean energy of the middle 80% of its filled states, over all its element's atoms, and its marks are the means around their 10% and 90% points. Its count includes its share of the bonds, so a formally empty shell has one too.", "Energies are from the Fermi level, and states are counted down to −12 eV, or −17 for Y 4d. A shell may have gaps between its marks, so its centre is a mean and needn't be a level. Weight in a distant band can pull a mark far out, and the centre too.", "Densities of states are of both spins, and are converged to about 5%, except beside narrow peaks and in dips. Those at the Fermi level are averaged over about 0.1 eV, so beside a steep edge they take in its tail.", "The rest of the states lies in shells that aren't named, such as most elements' outer s, or in no orbital, as between the atoms. Most metals' empty p shells aren't projected on, so their neighbours' counts and shares take in part of that weight.", "The d shell of Y is wide enough to take in part of the neighbours' states, so its weight in the filled states and at the Fermi level can be too high."], "caution": "The crystal's structure or ground state is in some doubt; see the notes after the results.", "structure": {"cell": {"a": 4.815, "c": 11.786}, "sites": [["Y", "2c", 0, 0, 0.2485], ["Y", "2d", "1/3", "2/3", 0.0828], ["Y", "2d", "1/3", "2/3", 0.5844], ["Ni", "2d", "1/3", "2/3", 0.8325], ["Rh", "1a", 0, 0, 0], ["Rh", "1b", 0, 0, 0.5], ["Rh", "2d", "1/3", "2/3", 0.3321]], "relaxed_in": "r²SCAN", "starting_structure": "a calculated one from the Alexandria database"}, "values": {"filled_shells": {"Y 4d": {"electrons_per_atom": 2.1, "centre_eV": -2.38, "lower_mark_eV": -3.7, "upper_mark_eV": -0.6}, "Ni 3d": {"electrons_per_atom": 8.9, "centre_eV": -1.7, "lower_mark_eV": -2.6, "upper_mark_eV": -1.0}, "Rh 4d": {"electrons_per_atom": 8.4, "centre_eV": -2.46, "lower_mark_eV": -3.4, "upper_mark_eV": -1.4}}, "states_at_the_fermi_level_per_eV_per_atom": 0.51, "mean_states_per_eV_per_atom_in_ranges_from_the_fermi_level": {"−1.5 to 0 eV": 0.72, "−0.3 to 0 eV": 0.56, "0 to 0.3 eV": 0.52, "0 to 1.5 eV": 0.65}, "shares_at_the_fermi_level_percent": {"Y 4d": 35, "Rh 4d": 27, "Ni 3d": 17, "the rest": 21}, "states_at_the_fermi_level_per_eV_per_atom_of_its_element": {"Y 4d": 0.36, "Ni 3d": 0.5, "Rh 4d": 0.42}}, "ground_state": {"method": "r²SCAN", "program": "our DFT code", "energy_above_hull_meV_per_atom": 25, "magnetic_order": "antiferromagnetic", "kind_of_order_is_decided_in_this_method": false}, "notes_on_the_results": {"notes": ["Within 1.5 eV of the Fermi level the density of states, per eV and atom and averaged over about 0.1 eV, is highest (2.56) at the lower end of that range. Within 1.5 eV of the Fermi level it is lowest (0.44) at −0.50 eV.", "The remaining notes are on the crystal's structure and ground state.", "The magnetic order is undecided, since the lowest states are too close to rank with confidence. Only some starts reach its moments, and DFT often gives such a metal moments that the real one lacks, so this one's may not be real."]}, "run_times": {"this_property": ["Our DFT code, r²SCAN single point with density of states (24 atoms, 243 k-points, 768-point k-mesh for the density of states, spin-polarised): 1.8 min on 16 vCPUs (AMD EPYC)."]}}